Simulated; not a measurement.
{"formula": "TiN", "space_group": "Fm-3m", "property": "phonon-limited electrical resistivity", "method": {"name": "Harmonic phonons and their coupling to the electrons by linear response in r²SCAN, without spin–orbit coupling, and then the Boltzmann equation, whose result our own script scales to the converged plasma energy", "program": "dft", "known_error": "In our tests it gave 0.35 to 1.6 times the measured resistivities of 37 compounds, and typically 0.85 times."}, "notes": ["The mesh of phonons stands for a supercell 15 Å wide. The electrons' smearing of 0.4 eV, with which the phonons were calculated, can hide a weak charge-density wave.", "The wire is a square one, whose walls scatter every electron diffusely.", "In our tests on 20 superconductors, λ in r²SCAN was typically 1.5 times the value inferred from experiment."], "structure": {"cell": {"a": 4.232}, "sites": [["Ti", "4a", 0, 0, 0], ["N", "4b", 0.5, 0.5, 0.5]], "relaxed_in": "r²SCAN", "starting_structure": "a measured one from the Crystallography Open Database"}, "values": {"resistivity_300K_microohm_cm": 16, "resistivity_rise_300K_percent_per_K": 0.43, "resistivity_77K_microohm_cm": 1.2, "resistivity_of_8nm_wire_along_best_of_three_axes_300K_microohm_cm": 21, "current_weighted_mean_free_path_300K_nm": 3.8, "drude_lifetime_300K_fs": 4.8, "electronic_thermal_conductivity_by_wiedemann_franz_300K_W_per_m_K": 44, "plasma_energy_eV": 7.9, "root_mean_square_fermi_speed_1e6_m_per_s": 0.74, "states_of_both_spins_at_fermi_level_per_eV_per_atom": 0.41, "electron_phonon_coupling_lambda": 0.75, "transport_electron_phonon_coupling": 1.03, "phonon_energy_below_which_half_of_the_transport_coupling_lies_meV": 29}, "measured": ["The measured resistivity is 13 μΩ cm, at 298 K, on a thick epitaxial film (Chawla et al., Journal of Applied Physics, 2013).", "A measured resistivity includes scattering by defects, and in a magnet by spins.", "Measured: plasma energy 7 eV.", "Measured: resistivity 22 μΩ cm (NaCl type).", "Measured: resistivity 25 μΩ cm (rock-salt).", "Measured: resistivity 21.7 μΩ cm (face-centred cubic)."], "ground_state": {"method": "r²SCAN", "program": "dft", "energy_above_hull_meV_per_atom": 0, "magnetic_order": "none"}, "notes_on_the_results": {"notes": ["In μΩ cm, the resistivity is 1207 times the transport coupling, λ_tr, over the square of the plasma energy in eV, times 0.84 for how fully 300 K excites the phonons, and times 0.97 for the rest: the current favours the states that scatter least, and the bands change within kT of the Fermi level. The rise with temperature and the value at 77 K are by Ziman's formula, which at 77 K lay 10 to 80% above the full Boltzmann equation in our tests.", "The mean free path isn't scaled to the converged plasma energy, and its convergence with the mesh for the Fermi surface wasn't checked. With an eighth of the points on the mesh for the Fermi surface, the resistivity comes out 2% lower, and the wire's differs by under 1%. The full mesh's density of states is within 3% of the converged one. The phonons' own mesh wasn't refined. The phonons were calculated directly at none of the wavevectors that would double the primitive cell, so an instability there could be missed."]}, "run_times": {"this_property": ["r²SCAN single point (2 atoms, 8×8×8 k-mesh): 1 s on 4 vCPUs (AMD EPYC).", "r²SCAN relaxation, 2 runs (2 atoms, 3 steps): 3 s (17×17×17 k-mesh) and 8 s (22×22×22 k-mesh) on 4 vCPUs.", "r²SCAN DFPT electron–phonon coupling with its ground state, Boltzmann resistivity and Eliashberg equations (2 atoms, 15×15×15 k-mesh, 5×5×5 q-mesh, 40×40×40 fine k- and q-mesh): 9.6 min on 16 vCPUs (AMD EPYC).", "Together these used 2.6 vCPU-hours."]}}